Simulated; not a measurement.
{"film": "amorphous InGaZnO₄ (cooled at 3 K/ps)", "defect": "an added water molecule", "series": "Water molecules in amorphous InGaZnO₄ (cooled at 3 K/ps), from site to site", "method": "Plane-wave PAW DFT in our DFT code, at the one k-point (¼, ¼, ¼) and at the film's own fixed lattice. r²SCAN found the structures, with the middle of a smooth cutoff at 330 eV in the searches and then at 540 eV. HSE06, DD-PBE0 and HISS are single points at those structures, at 510 eV. DD-PBE0 has 1/ε∞ = 0.275 of exact exchange, by the film's calculated ε∞, and HISS is a double range-separated hybrid. An even number of electrons was relaxed without spin, and then tested for a lower magnetic state in r²SCAN, but not in the hybrids. \"HSE06, relaxed\" is no single point, but has each structure converged again in HSE06. At each charge DFT relaxed starting structures about the site. Where a first round of those gave a form of the wanted sort, with an even number of electrons, a learned potential proposed more. The lowest form of that sort was taken, which needn't be the lowest in the cell. Where hops were searched, it then settled, step by step, into any lower minimum that it reaches with its charge kept, either over less than 0.2 eV or, if that minimum is no hop away, by a way no higher than its lowest hop. The film wasn't annealed about it. Only the neutral molecule was searched, whole or split into two hydroxyls. For those, each H in turn was also tried on every O within 6 Å of the chosen one, so they needn't be neighbours. The first starts lay within about 3.5 Å of the chosen O, and were followed wherever they relaxed to. No dispersion correction was added, which would lower a molecule's energy in the film. Its turning and rattling are treated as harmonic vibrations, which is crude in a wide void. A formation energy counts from the free molecule at rest. The edges are from a 2×2×2 mesh through Γ. Electrons that spread over more than a quarter of the atoms are the band's, and give no value. Atoms' charges and spins, lengths and harmonic wavenumbers are r²SCAN's, the last with all but the defect's own atoms held. A free energy adds the ideal gases, those atoms' modes and an O₂'s spin states, less the chosen O's three modes for each O of the film that those atoms include or replace, and no other change in the film's vibrations or edges. To see whether the glass itself had relaxed, each of r²SCAN's forms was undone and relaxed, which can miss a gain. A form one hop away wasn't, and may include one. It's the end of a hop that was recorded, and others may end lower. In, Ga and Zn count as bonded to O, F or N within 2.65, 2.35 and 2.5 Å, and to Cl within 0.35 more. Two anions are bonded within 2.1 Å, or 2.3 with Cl. A metal's count of O leaves out an added O₂. Its bond to O is broken or made if it passes that length by 0.15 Å on both sides. Coordinates are in Å from the middle of the defect's anions, or from the O that has most of a lone hole, as are a form's distances to the chosen site and to other forms. The film's change leaves out any atom that is added or taken out, with its bonds.", "film's_making": "The film is modelled by 8 cubic, periodic and stoichiometric cells of 168 atoms, with no surface and no hydrogen of their own. A learned potential cooled each from a melt, at 3 K/ps from 1,900 to 700 K, at no pressure. r²SCAN relaxed the cells to zero pressure, though a cube keeps a shear stress of about 1 GPa, and aged them: it put a vacancy (neutral, and +2) or a proton at each O, or a hydride beside each metal atom, relaxed, undid that and relaxed again, and kept any form that was over 0.04 eV lower with no O–O or metal–metal bond. A wider search can still find lower ones. A sputtered or ALD film isn't made so, and its structure may differ.", "known_errors": "At 30 sites of ten such defects in three compositions, r²SCAN's search was repeated with up to twice the starts and other random shakes. Of their 55 forms, 51 kept their energy within 0.05 eV. The other four differed by 0.3 to 0.5 eV (20 to 35% of r²SCAN's mean gap), two each way, so a search can miss a lower form. In cells four times as large, relaxed again in r²SCAN at the lower cutoff and with no new search, 55 formation energies moved by 0.13 eV, and 39 levels by 0.12 (root mean squares; both about 9% of that gap). Those of charged added O, of two holes and of two trapped electrons moved by up to 0.5. At the same structures, 16 r²SCAN levels differed in VASP by 0.04 eV, and 47 formation energies by 0.08 (root mean squares; 3 and 6% of that gap).", "lab_check": "No energy or level of this defect in an amorphous film was compared with a measurement, so those and their trends with composition are unchecked. In crystals, the enthalpies of making Zn(OH)₂, GaOOH and In(OH)₃ from their metals' oxides and water vapour were compared with measured ones, at 298 K and with r²SCAN's harmonic modes. HSE06's were 20% off (0.14 eV for each H₂O; a root mean square), within our bar of 0.2 eV, DD-PBE0's 19%, HISS's 18% and r²SCAN's 6%. HSE06's changes between metals were off by 97% of the measured changes (0.2 eV), which misses our bar of 50%, mostly as it binds GaOOH's water too weakly. The other hybrids' were about as far off, and r²SCAN's by 25%.", "cell": {"atoms": "In24 Ga24 Zn24 O96", "side_Å": 12.8, "film's_density_g/cm³": 5.88}, "site": "cell 8, site 78, an O that was chosen beside its cell's widest void", "cell's_gap_eV": {"r²SCAN": 1.43, "HSE06": 2.55, "DD-PBE0": 3.5, "HISS": 3.5, "HSE06, relaxed": 2.6}, "charges": [{"charge": "0", "starting_structures": "184", "it_is": "two hydroxyls", "its_anions": [{"atom": "O", "its_metals_(and_how_many_O_each_has)": "In at 2.18 Å (7 O), In at 2.31 Å (6 O), Zn at 2.38 Å (5 O)", "Bader_charge_e": -1.25}, {"atom": "O", "its_metals_(and_how_many_O_each_has)": "Zn at 2.05 Å (4 O), In at 2.12 Å (6 O), In at 2.38 Å (7 O)", "Bader_charge_e": -1.29}], "hydrogen": [{"nearest_O_Å": 0.98, "next_O_Å": 1.75, "between_those_O_Å": 2.55, "nearest_O's_metals": "Zn at 2.05 Å (4 O), In at 2.12 Å (6 O), In at 2.38 Å (7 O)", "other_H_Å": 3.343, "Bader_charge_e": 0.59}, {"nearest_O_Å": 0.978, "next_O_Å": 1.85, "between_those_O_Å": 2.82, "nearest_O's_metals": "In at 2.18 Å (7 O), In at 2.31 Å (6 O), Zn at 2.38 Å (5 O)", "other_H_Å": 3.343, "Bader_charge_e": 0.57}], "from_the_chosen_site_Å": 3.0, "film's_change": {"furthest_move": "O by 1.16 Å", "move_over_0.5_Å": "3 O, 1 Zn and 1 In", "bonds_broken": "2 In–O and 1 Zn–O", "bonds_made": "1 In–O"}, "atoms_within_3.5_Å_xyz": "H 0.26 -1.08 0.68; O -0.65 -0.81 0.91; O 0.65 0.81 -0.91; In -0.62 1.37 1.03; H 0.58 1.78 -1.03; Zn 2.20 0.18 0.27; O 1.87 -1.67 -0.03; In -1.85 -1.79 -0.80; O -2.26 1.50 -0.31; O 1.83 1.29 1.75; O -0.23 -1.93 -2.10; In 0.69 -0.20 -2.78; O 0.16 3.16 -0.03; O -0.57 0.91 3.17", "its_own_atoms'_wavenumbers_cm⁻¹": [3464, 3402, 1120, 990, 858, 757, 477, 421, 383, 325, 298, 217], "formation_energy_eV": {"r²SCAN": -0.64, "HSE06": -0.38, "DD-PBE0": -0.45, "HISS": -0.66, "HSE06, relaxed": -0.39}, "to_add_for_a_free_energy_eV": {"against": "0.01 bar of H₂O", "100 °C": 0.87}, "lowest_form_of_the_other_sort": {"it_is": "a whole molecule", "its_anions": [{"atom": "O", "its_metals_(and_how_many_O_each_has)": "In at 2.20 Å (6 O)", "Bader_charge_e": -1.28}], "hydrogen": [{"nearest_O_Å": 0.994, "next_O_Å": 1.62, "between_those_O_Å": 2.61, "nearest_O's_metals": "In at 2.20 Å (6 O)", "other_H_Å": 1.585, "Bader_charge_e": 0.62}, {"nearest_O_Å": 1.029, "next_O_Å": 1.42, "between_those_O_Å": 2.44, "nearest_O's_metals": "In at 2.20 Å (6 O)", "other_H_Å": 1.585, "Bader_charge_e": 0.63}], "from_the_chosen_site_Å": 2.81, "film's_change": {"furthest_move": "O by 0.47 Å"}, "atoms_within_3.5_Å_xyz": "O 0.00 0.00 0.00; H -0.40 0.32 0.85; H -0.82 -0.24 -0.57; In 0.57 1.81 -1.11; O -1.94 -0.38 -1.44; O -1.09 1.02 2.13; O 2.45 0.85 -0.62; O 0.88 2.66 1.01; O 1.95 -0.69 2.21; O -0.44 -1.98 2.26; Zn 1.36 -2.37 1.34; O -1.34 2.70 -1.15; Ga -1.84 -2.20 -1.55; O 2.17 -1.79 -1.73; In 2.61 1.23 1.60; Zn -2.88 1.34 -1.04; O 0.27 1.15 -3.17; O -2.93 -1.30 1.28; In 0.32 -0.13 3.44; Ga -2.89 0.42 1.90", "its_own_atoms'_wavenumbers_cm⁻¹": [3132, 2505, 1656, 1166, 972, 808, 406, 318, 226], "formation_energy_eV": {"r²SCAN": -0.5, "HSE06": -0.22, "DD-PBE0": -0.26, "HISS": -0.37, "HSE06, relaxed": -0.2}, "to_add_for_a_free_energy_eV": {"against": "0.01 bar of H₂O", "100 °C": 0.85}}}], "two_hydroxyls_over_the_whole_molecule_eV": {"r²SCAN": -0.14, "HSE06": -0.16, "DD-PBE0": -0.19, "HISS": -0.29, "HSE06, relaxed": -0.19}, "note_on_the_runs": "A run of rough relaxations has up to four, with the time of all and the steps of the longest.", "run_times": ["rough r²SCAN relaxations of a search, in our DFT code, 49 runs (168 to 171 atoms): 138 to 2,623 s each on 4 vCPUs (AMD EPYC, Intel Xeon).", "relaxations with a learned potential, and not DFT (171 atoms): 7 s on one shared H100.", "r²SCAN relaxation and single point, in our DFT code, 4 runs (168 to 171 atoms): 200 to 755 s each on 8 vCPUs (AMD EPYC, Intel Xeon).", "single points in HSE06, DD-PBE0, HISS, with the search for lower states, in our DFT code, 2 runs (171 atoms): 42 to 50 s each on one H100.", "HSE06 relaxation and single point, in our DFT code, 2 runs (171 atoms): 25 to 26 s each on one H100.", "r²SCAN force constants by finite differences, in our DFT code, 3 runs (168 to 171 atoms): 176 to 2,511 s each on 8 vCPUs (AMD EPYC, Intel Xeon).", "the molecule H₂O in each method, with its modes, in our DFT code (3 atoms): 227 s on 8 vCPUs (AMD EPYC).", "rough r²SCAN relaxations of a search, in our DFT code (168 atoms): 69 s on 8 vCPUs (AMD EPYC).", "single points in HSE06, DD-PBE0, HISS, with the search for lower states, in our DFT code (168 atoms): 41 s on one H200.", "HSE06 relaxation and single point, in our DFT code (168 atoms): 24 s on one H200.", "single points in r²SCAN, HSE06, DD-PBE0, HISS, with the search for lower states, in our DFT code (168 atoms): 112 s on one H200.", "single points in HSE06, with the search for lower states, in our DFT code (168 atoms): 37 s on one H200."]}